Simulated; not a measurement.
{"title": "On fluorinated α-Al₂O₃(0001), with 15.3 F per nm², one Al atom takes 2 THF", "sort": "ligand addition", "process": "A model of a step in thermal atomic layer etching. Materials and reagents are varied systematically, so this pair needn't be a known or workable etch.", "surface": "fluorinated α-Al₂O₃(0001), with 15.3 F per nm². The reacting atom is one of the top Al atoms, chosen for its bonds to F. It starts with 3 O and 3 F as neighbours, of which no F is terminal.", "notation": "Each energy is that of its equation's right side less the left, so it's negative where energy is released. What isn't in square brackets is a gas. THF is tetrahydrofuran.", "series": [{"series": "On fluorides and fluorinated surfaces, a metal atom takes 2 THF", "what_changes": "the surface", "here": "fluorinated α-Al₂O₃(0001), with 15.3 F per nm²"}, {"series": "On fluorinated α-Al₂O₃(0001), with 15.3 F per nm², one Al atom takes 2 of a neutral base", "what_changes": "the ligand", "here": "THF"}, {"series": "On fluorinated α-Al₂O₃(0001), with 15.3 F per nm², one Al atom takes one THF after another", "what_changes": "their number", "here": 2}], "method": {"slab": "The slab was cut from the bulk crystal, with 4 Al–O₃–Al layers, of which the lowest is held. Each outer Al and its three O were replaced by three F. Its back has the same ending, which is held too. For this record DFT relaxed all but the 28 held atoms of the slab's 126 (Al₄₂O₄₂F₄₂), in a periodic cell of 12.58 by 12.58 Å at 120° (1.37 nm²) that is 25 Å high.", "dft": "Plane-wave PAW DFT in our DFT code, with a cutoff of 570 eV (around which the plane waves fade out), the Γ point alone, Gaussian smearing of 0.02 eV and a dipole correction. Each gas is one molecule in a box, at the same cutoff. Structures were converged on r²SCAN+rVV10's own forces, to 0.03 eV/Å unless a doubt says otherwise, by our optimiser, in which a learned potential only chooses the next point. Each energy is then a single point with a search for lower electronic states, magnetic ones included. The values in HSE06-D3(BJ), rev-vdW-DF2, RPBE and ωB97M-V are such single points on r²SCAN+rVV10's structures, and not those methods' own minima or saddles. RPBE has no dispersion term, so can put a state that dispersion binds, as it does a large adsorbed molecule, far too high.", "search": "Each changed surface was searched with the potential PET-MAD-S 1.6, learned from r²SCAN without spin, with D3(BJ) added, in 480 relaxations from random starts, short hot dynamics, ligands placed anew and hops of anions. Only forms in which every ligand is whole and bonded to the reacting atom, and no other metal atom has moved by over 1.6 Å, were counted. Those counts include a deeper search, from new starts and with more moves of anions, for the surface without its Al atom and 3 F. The vacancy was also searched without the limit on moves, which gained 0.1 eV at most. Molecules' shapes and spins were searched with the learned potential OrbMol-v2. DFT relaxed the lowest one or few of each, and its own lowest is given. A lower form may exist."}, "known_errors": ["This sort of step hasn't been checked against measurements on surfaces.", "A search with twice the effort and another seed led DFT to a form of one of the changed surfaces over 0.1 eV lower in 11 of 46 repeated cases (by up to 1.33 eV). Those repeats were made without any deeper search. On halides, slabs with 1.5 to 2.1 times the atoms changed 12 cases' energies by 0.076 eV on average (2.1% of their mean size), and by at most 0.22. VASP, on the same structures and where it found the same total moments, changed 26 cases' energies by 0.035 eV on average (1.3% of their mean size), and by at most 0.18. A finer k-mesh changed 24 cases' energies by 0.007 eV on average (0.2% of their mean size), and by at most 0.08.", "With two or more ligands on the atom, one search alone can miss a far lower form. ", "Molecules and crystals passed our check of the changes between like cases, against measured or tabulated enthalpies, which include the vibrations that these energies lack. r²SCAN+rVV10's mean errors, with their shares of the enthalpies' mean size, were 0.17 eV (5%) for 19 sublimations of halides, 0.10 eV (9%) for 13 gaseous dimers and adducts, 0.31 eV (33%) for 9 gas reactions that each exchange two to four F for Cl (half of it from InF₃ alone) and 0.33 eV (35%) for 4 reactions that form gaseous acetylacetonates. In the first two groups its values mostly lie above the enthalpies. On r²SCAN+rVV10's structures the four shares were 4, 8, 50 and 52% in HSE06-D3(BJ); 11, 10, 39 and 46% in rev-vdW-DF2; 43, 42, 41 and 53% in RPBE; 4, 5, 35 and 24% in ωB97M-V.", "Energies are electronic ones, extrapolated to no smearing, with no zero-point, thermal or entropy terms and no spin–orbit coupling. They hold for this slab and coverage, and the slab's size wasn't varied for this case.", "These are differences between minima. No barrier was calculated, nor any decomposition of the ligands, and each gas is the one written molecule, though some would condense or form larger ones."], "doubts": ["Its metal atoms are sixfold, under a closed layer of bridging F, so it's probably far less reactive than a rough fluorinated surface."], "values": [{"quantity": "energy for the atom to leave as its plain halide", "definition": "[the starting surface] → [the surface without its Al atom and 3 F] + AlF₃", "eV": {"r²SCAN+rVV10": 4.86, "HSE06-D3(BJ)": 4.6, "rev-vdW-DF2": 4.01, "RPBE": 2.45, "ωB97M-V": 4.67}, "agreement": "The 4 methods with dispersion agree on the sign, and span 0.85 eV, or 17% of r²SCAN+rVV10's value. RPBE, without dispersion, has the same sign as r²SCAN+rVV10."}, {"quantity": "energy of the whole removal from this site", "definition": "[the starting surface] + 2 THF → [the surface without its Al atom and 3 F] + AlF₃(THF)₂", "eV": {"r²SCAN+rVV10": 2.22, "HSE06-D3(BJ)": 2.25, "rev-vdW-DF2": 1.75, "RPBE": 1.04, "ωB97M-V": 2.13}, "agreement": "The 4 methods with dispersion agree on the sign, and span 0.50 eV, or 23% of r²SCAN+rVV10's value. RPBE, without dispersion, has the same sign as r²SCAN+rVV10."}], "notes": ["In 144 relaxations, from the site as it was prepared, the potential found no minimum for the Al atom with 1 THF on it, or for a state on the way to it. Most often a ligand was no longer bonded to the reacting atom. So the values that need it aren't given.", "In 144 relaxations, from the site as it was prepared, the potential found no minimum for the Al atom with 2 THF on it, or for a state on the way to it. Most often a ligand was no longer bonded to the reacting atom. So the values that need it aren't given."], "states": {"about": "All of these are r²SCAN+rVV10's, unless a key names another method. An atom's number is its place in the cell, and a bonded neighbour is any atom within about 1.3 times the sum of the covalent radii. A slab's gap and edges are those of the whole thin slab at its k-points, surface states and underside included, so they aren't the material's own. Where a molecule has no bound empty level, its LUMO is a state of its box. The dipole is the whole cell's, and is positive where its positive end is on top. Numbers differ from state to state. Positions are those of the reacting atom, its ligands and their bonded neighbours, or of the atoms around a vacancy, with the vacuum along +z.", "each": [{"state": "the starting surface", "formula": "Al₄₂O₄₂F₄₂", "bonded_neighbours_Å": {"Al104": "F113 1.76, F116 1.76, F120 1.76, O79 1.92, O74 1.92, O73 1.92"}, "bonds_that_tie_it_to_the_surface_Å": {"Al104": [1.76, 1.76, 1.76, 1.92, 1.92, 1.92]}, "bader_charges_e": {"Al104": 2.62}, "gap_eV": {"r²SCAN+rVV10": 7.71, "HSE06-D3(BJ)": 8.7}, "band_edges_from_the_vacuum_eV": {"r²SCAN+rVV10": {"highest_filled": -9.32, "lowest_empty": -1.61}, "HSE06-D3(BJ)": {"highest_filled": -10.19, "lowest_empty": -1.5}}, "dipole_e_Å": -0.04, "positions_Å": "O73 1.11 0.96 10.24; O74 0.28 -1.44 10.24; O79 -1.39 0.48 10.24; Al104 0.00 0.00 11.48; F113 1.52 -0.31 12.31; F116 -1.03 -1.15 12.31; F120 -0.49 1.47 12.31"}, {"state": "THF", "formula": "C₄H₈O", "bader_charges_e": {"O1": -1.09}}, {"state": "the surface without its Al atom and 3 F", "formula": "Al₄₁O₄₂F₃₉", "bonded_neighbours_Å": {"O74": "Al96 1.75, Al70 1.79, Al62 1.88", "O79": "Al92 1.75, Al69 1.79, Al62 1.88", "O73": "Al95 1.75, Al67 1.79, Al62 1.88", "Al96": "O74 1.75, O78 1.82, O83 1.86, F112 1.85, F118 1.86", "Al92": "O79 1.75, O76 1.82, O82 1.86, F106 1.85, F116 1.86", "Al95": "O73 1.75, O81 1.82, O88 1.86, F115 1.85, F111 1.86", "F116": "Al103 1.78, Al92 1.86", "F111": "Al99 1.78, Al95 1.86"}, "gap_eV": {"r²SCAN+rVV10": 6.72, "HSE06-D3(BJ)": 7.78}, "dipole_e_Å": 0.28, "positions_Å": "O73 7.45 11.89 10.23; O74 6.58 9.39 10.23; O79 4.84 11.39 10.23; Al92 4.46 12.93 10.98; Al95 8.96 11.46 10.98; Al96 5.44 8.29 10.98; F111 8.82 12.80 12.26; F116 3.37 12.13 12.26"}, {"state": "AlF₃(THF)₂", "formula": "AlC₈H₁₆O₂F₃", "bonded_neighbours_Å": {"Al1": "F4 1.68, F3 1.68, F2 1.69, O5 1.99, O18 1.99"}, "bader_charges_e": {"Al1": 2.62, "F2": -0.89, "F3": -0.88, "F4": -0.88, "O5": -1.17, "O18": -1.17}, "homo_lumo_gap_eV": {"r²SCAN+rVV10": 6.99, "HSE06-D3(BJ)": 7.6}, "positions_Å": "Al1 8.32 10.79 10.85; F2 8.92 9.72 9.69; F3 6.66 10.77 11.10; F4 9.46 11.75 11.62; O5 8.07 12.22 9.49; C6 7.10 12.01 8.43; C7 7.91 11.45 7.26; C8 9.35 11.95 7.52; C9 9.25 12.74 8.82; H10 6.67 12.99 8.20; H11 6.34 11.36 8.83; H12 7.88 10.36 7.28; H13 7.50 11.79 6.31; H14 10.02 11.10 7.64; H15 9.72 12.57 6.70; H16 9.07 13.81 8.63; H17 10.08 12.62 9.50; O18 8.53 9.43 12.29; C19 9.87 8.97 12.62; C20 10.06 7.70 11.80; C21 8.62 7.20 11.53; C22 7.73 8.22 12.22; H23 9.88 8.78 13.69; H24 10.55 9.79 12.38; H25 10.57 7.92 10.87; H26 10.66 6.97 12.36; H27 8.43 7.19 10.46; H28 8.44 6.20 11.92; H29 7.49 7.93 13.24; H30 6.82 8.48 11.69"}, {"state": "AlF₃", "formula": "AlF₃", "bonded_neighbours_Å": {"Al1": "F4 1.63, F3 1.63, F2 1.63"}, "bader_charges_e": {"Al1": 2.6, "F4": -0.87}}]}, "run_times": ["r²SCAN+rVV10 relaxation in our DFT code, with the learned potential PET-MAD choosing the steps, 3 runs (122 to 126 atoms): 31 to 53 s each on 16 vCPUs (AMD EPYC).", "r²SCAN+rVV10 single point in our DFT code, with a search for lower electronic states, 3 runs (122 to 126 atoms): 44 to 105 s each on 16 vCPUs (AMD EPYC, Intel Xeon).", "search for low forms with the learned potential PET-MAD and D3(BJ), 5 runs (122 to 126 atoms): 488 to 4,270 s each on 16 vCPUs (AMD EPYC, Intel Xeon).", "search for low forms with the learned potential PET-MAD and D3(BJ) (126 atoms): 1,660 s on 32 vCPUs (Intel Xeon).", "rev-vdW-DF2 single point in our DFT code, with a search for lower electronic states, 3 runs (122 to 126 atoms): 33 to 85 s each on 16 vCPUs (AMD EPYC, Intel Xeon).", "RPBE single point in our DFT code, with a search for lower electronic states, 3 runs (122 to 126 atoms): 27 to 36 s each on 16 vCPUs (AMD EPYC).", "HSE06-D3(BJ) single point in our DFT code, with a search for lower electronic states, 3 runs (122 to 126 atoms): 11 to 13 s each on one H200.", "ωB97M-V single point in our DFT code, with a search for lower electronic states, 3 runs (122 to 126 atoms): 25 to 26 s each on one H200.", "search for a molecule's low forms with the learned potential OrbMol-v2, 3 runs (4 to 30 atoms): 20 to 111 s each on 8 vCPUs (AMD EPYC, Intel Xeon).", "r²SCAN+rVV10 relaxation of a molecule in our DFT code, with the learned potential OrbMol-v2 choosing the steps, 3 runs (4 to 30 atoms): 13 to 54 s each on 16 vCPUs (AMD EPYC).", "r²SCAN+rVV10 single point of a molecule in our DFT code, with a search for lower electronic states, 2 runs (4 to 13 atoms): 29 to 41 s each on 8 vCPUs (AMD EPYC).", "rev-vdW-DF2 single point of a molecule in our DFT code, with a search for lower electronic states, 2 runs (4 to 13 atoms): 18 to 26 s each on 8 vCPUs (AMD EPYC).", "RPBE single point of a molecule in our DFT code, with a search for lower electronic states, 2 runs (4 to 13 atoms): 10 to 13 s each on 8 vCPUs (AMD EPYC).", "HSE06-D3(BJ) single point of a molecule in our DFT code, with a search for lower electronic states, 2 runs (4 to 13 atoms): 20 to 38 s each on 8 vCPUs (AMD EPYC).", "a run of our DFT code that needed more memory (13 atoms): 41 s on 8 vCPUs (AMD EPYC).", "ωB97M-V single point of a molecule in our DFT code, with a search for lower electronic states (13 atoms): 18 s on one H200.", "r²SCAN+rVV10 single point of a molecule in our DFT code, with a search for lower electronic states (30 atoms): 54 s on 16 vCPUs (AMD EPYC).", "rev-vdW-DF2 single point of a molecule in our DFT code, with a search for lower electronic states (30 atoms): 40 s on 16 vCPUs (AMD EPYC).", "RPBE single point of a molecule in our DFT code, with a search for lower electronic states (30 atoms): 23 s on 16 vCPUs (AMD EPYC).", "HSE06-D3(BJ) single point of a molecule in our DFT code, with a search for lower electronic states (30 atoms): 74 s on 16 vCPUs (AMD EPYC).", "ωB97M-V single point of a molecule in our DFT code, with a search for lower electronic states (30 atoms): 255 s on 16 vCPUs (Intel Xeon).", "ωB97M-V single point of a molecule in our DFT code, with a search for lower electronic states (4 atoms): 63 s on 8 vCPUs (AMD EPYC)."]}